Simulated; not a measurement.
{"formula": "Pt", "space_group": "Fm-3m", "property": "the elastic constants, and the bulk, shear and Young's moduli", "method": {"name": "small strains, starting from the crystal as relaxed in r²SCAN+D4", "program": "our DFT code", "run_in": "r²SCAN+D4", "as_run": ["Our DFT code strained the relaxed crystal, in r²SCAN+D4."], "in_general": "The cell is strained slightly along each independent direction, its atoms are relaxed, and the elastic constants are read from the stresses, in the ground state's own method and magnetic order. The moduli are Hill's means for a dense polycrystal at 0 K. They say how a perfect crystal gives at first, and nothing of when it yields or breaks. Our DFT code, VASP or ABINIT gives the forces and stresses, and our own scripts fit the constants to them. Outside our DFT code they also relax the atoms, and they correct VASP's stress for its cutoff."}, "notes": ["Our DFT code strained the relaxed crystal, in r²SCAN+D4."], "structure": {"cell": {"a": 3.93}, "sites": [["Pt", "4a", 0, 0, 0]], "relaxed_in": "r²SCAN+D4", "starting_structure": "a measured one from the Crystallography Open Database"}, "values": {"bulk_modulus_in_GPa": 281, "shear_modulus_in_GPa": 53, "Young's_modulus_in_GPa": 150}, "notes_on_the_results": {"notes": ["Elastic constants in GPa (atoms relaxed under strains of about 2%): C₁₁ = 342, C₁₂ = 250, C₄₄ = 59.0.", "A polycrystal, by Hill's mean: bulk modulus 281 GPa, shear modulus 53.3 GPa, Young's modulus 150 GPa, Poisson's ratio 0.41.", "A scan of these strained cells with the program dftd4 found no sharp step in D4."]}, "run_times": {"this_calculation": ["Our DFT code, r²SCAN+D4 relaxation in a fixed cell for the elastic constants, 2 runs (1 atom, 29×29×29 k-mesh, 1 step): 8 to 14 s each on 16 vCPUs (AMD EPYC).", "Our DFT code, r²SCAN+D4 relaxation in a fixed cell for the elastic constants (1 atom, 29×29×29 k-mesh, 1 step): 12 s on 4 vCPUs (Intel Xeon).", "dftd4, D4 dispersion coefficients under strain (1 atom): 1 s on 4 vCPUs (Intel Xeon).", "Together these used 6.7 vCPU-minutes."]}}